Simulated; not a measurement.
{"formula": "Rh3Sn2", "space_group": "P-3m1", "property": "optical response and colour of a metal", "method": {"name": "r²SCAN", "program": "dft", "known_error": "In our tests on 21 metals, its reflectance near 633 nm missed the measured one by 4 percentage points in the median, but by 19 to 28 in copper, TiN and AuAl₂, and in an earlier test by 38 in VN."}, "notes": ["The spectrum is that of independent particles, without local fields or spin–orbit coupling. The free electrons' damping isn't calculated, but taken as 0.1 eV. The transitions between bands are smeared by 0.1 eV, and their lifetimes, which would smooth peaks and dips, are left out.", "A reflectance is a flat surface's at normal incidence, and the colour is that of its mirror reflection in daylight. They and ε are means over polarisations. The film is free-standing and has that mean ε, and the sunlight is AM1.5G. The sphere is far smaller than the wavelength, and a value for a range is a mean over photon energy.", "The lowest plasmon is taken as the first energy at which ε₁ rises through zero with an ε₂ under 2, or under 5 if that zero is sharp. The strongest peak of energy loss can lie far higher. Over 8 eV ε₁ often grazes zero, so the plasmon can be many eV wide, and another zero could have counted. Its energy hasn't been tested against measurement."], "values": {"unscreened_plasma_energy_of_free_electrons_eV": 4.28, "least_unscreened_plasma_energy_over_polarisations_eV": 3.38, "polarisation_of_plasmon_and_onset": "across c", "lowest_plasmon_eV": 18.0, "interband_onset_eV": null, "reflectance_percent": {"450 nm": 48, "550 nm": 52, "633 nm": 52, "650 nm": 52}, "permittivity_at_633_nm": {"ε1": 0.36, "ε2": 18}, "interband_ε2": {"0.5 eV": 43, "0.75 eV": 25, "1 eV": 24, "1.25 eV": 25, "1.5 eV": 24, "2 eV": 18, "3 eV": 11, "5 eV": 6.9}, "colour_CIELAB": {"L*": 77, "a*": -1, "b*": 4, "C*": 4}, "sunlight_absorbed_by_an_opaque_piece_percent": 45, "daylight_through_a_10_nm_film_percent": 26, "width_of_hyperbolic_range_eV": 0.0, "absorption_of_a_small_sphere_in_water_um2_per_um3": {"400 to 700 nm": 17, "700 to 1350 nm": 5.7}, "mean_interband_ε2_from_800_to_2500_nm": 26}, "structure": {"cell": {"a": 4.359, "c": 5.409}, "sites": [["Rh", "1a", 0, 0, 0], ["Rh", "2d", "1/3", "2/3", 0.3178], ["Sn", "2d", "1/3", "2/3", 0.7995]], "relaxed_in": "r²SCAN", "starting_structure": "a calculated one from the Open Quantum Materials Database"}, "ground_state": {"method": "r²SCAN", "program": "dft", "energy_above_hull_meV_per_atom": 72, "magnetic_order": "none"}, "notes_on_the_results": {"notes": ["The free electrons' plasma energy is 4.28 eV (4.7 across c and 3.4 along c). The plasmon is given for light polarised across c, where the crystal conducts best. That polarisation's ε₁ first rises through zero at 0.98 eV, but with an ε₂ of 26 that is too damped to count as a plasmon. The lowest zero that is sharp, or has little loss, is the plasmon at 18.00 eV.", "Up to 8 eV, the mean ε₂ of the transitions between bands has local peaks of 46 at 0.4 eV and 7.0 at 6.9 eV. For light polarised across c, the ε₂ of the transitions between bands is already over 1 at 0.3 eV, the lowest energy that is looked at, so no onset is given. A clear window, in which it stays under 1 just above the plasmon, is looked for only where the plasmon lies under 5 eV.", "At 633 nm, by axis, ε is 1.4 + 17i across c and −1.7 + 20i along c. Depending on the polarisation, it reflects 50% across c and 55% along c, a contrast of 5 points.", "The absorption of a small sphere of it in water has no strong, clear peak between 0.5 and 5 eV, but rises to 58 μm² per μm³ by 5 eV. The sphere's plasmon needs ε₁ near −3.5 and a small ε₂.", "From 3.37 eV to 4.59 eV, ε₁ is negative for one polarisation and positive for another, and that is the widest of several such stretches. But to count as hyperbolic it has to be larger in size than ε₂ in both, and no such range is 0.05 eV wide. Within that stretch it comes nearest at 3.84 eV, where ε is −1.7 + 9.2i across c and 2.6 + 9.5i along c."]}, "run_times": {"this_property": ["r²SCAN single point with independent-particle optics (5 atoms, 800 k-points, 82 bands, k·p interpolation between the k-points): 1.9 min on 4 vCPUs (Intel Xeon)."]}}